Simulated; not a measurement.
{"formula": "Na2SrCaF8", "space_group": "Imm2", "property": "relaxed structure and formation energy", "method": {"name": "r²SCAN", "program": "dft", "known_error": "On oxides and halides in our tests, it missed measured formation enthalpies by 0.07 eV per atom and volumes by 1% on average. Its competing phases and elements may have used any of our builds. Put on one zero, their energies agreed within 0.13 meV per atom in nine of ten, but about one magnetic run in fifty ended in another state."}, "notes": ["A learned potential took the relaxation's first steps, and DFT finished it. No distortion of lower symmetry was looked for, except any that an order of spins or orbitals brings, so the crystal may be unstable against one.", "The hull is built from a list of measured and predicted phases of these elements, in the same method. Most of those were relaxed by a learned potential and then loosely by DFT, which in a few left the potential's cell as it was.", "The states at the Fermi level are averaged over about 0.1 eV.", "A label such as Na1 counts that element's sites, in the structure's order.", "The formation energy is relative to bcc Na, fcc Sr (ferromagnetic in r²SCAN, unlike the real metal; the moments lower that metal by about 8 meV per Sr atom), fcc Ca and F₂ molecules.", "Our list of phases has no other structure of this formula, so none was compared.", "r²SCAN can give a metal moments that are too large, or that the real one lacks, and can choose the wrong order."], "caution": "Some of these results are doubtful; see the notes after them.", "structure": {"cell": {"a": 4.903, "b": 5.835, "c": 11.727}, "sites": [["Na", "2a", 0, 0, 0], ["Na", "2b", 0, 0.5, 0.2574], ["Sr", "2a", 0, 0, 0.5073], ["Ca", "2b", 0, 0.5, 0.7501], ["F", "8e", 0.2428, 0.2547, 0.874], ["F", "8e", 0.246, 0.2406, 0.1324]], "relaxed_in": "r²SCAN", "before_relaxation": {"source": "a calculated one from the Alexandria database", "space_group": "Imm2", "cell": {"a": 5.014, "b": 5.925, "c": 11.885}, "sites": [["Na", "2a", 0, 0, 0], ["Na", "2b", 0, 0.5, 0.2575], ["Sr", "2a", 0, 0, 0.5069], ["Ca", "2b", 0, 0.5, 0.7501], ["F", "8e", 0.2424, 0.2571, 0.8742], ["F", "8e", 0.2488, 0.241, 0.132]]}}, "values": {"formation_energy_eV_per_atom": -3.03, "energy_above_hull_meV_per_atom": 83, "cohesive_energy_eV_per_atom": 4.12, "band_gap_eV": 0.0, "states_at_fermi_level_per_eV_per_atom": 0.19, "unenhanced_sommerfeld_coefficient_mJ_per_K2_per_mol_of_atoms": 0.44, "density_g_per_cm3": 3.22, "volume_Å3_per_atom": 13.98, "magnetic_order": "antiferromagnetic", "kind_of_order_is_decided_in_this_method": false, "net_moment_μB_per_formula_unit": 0.0, "dimensions_of_bonding": 3, "is_polar": true, "nearest_neighbours_Å": {"Ca–F": 2.33, "Na–F": 2.38, "Sr–F": 2.45}, "neighbours": {"Na1": "8 F (4 at 2.41 and 4 at 2.42 Å) [NaF₈ cube]", "Na2": "8 F (4 at 2.38 and 4 at 2.43 Å) [NaF₈ cube]", "Sr": "8 F (4 at 2.45 and 4 at 2.47 Å) [SrF₈ cube]", "Ca": "8 F (4 at 2.33 and 4 at 2.36 Å) [CaF₈ cube]", "F1": "1 Ca at 2.36 Å, 2 Na at 2.38 and 2.41 Å and 1 Sr at 2.47 Å", "F2": "1 Ca at 2.33 Å, 2 Na at 2.42 and 2.43 Å and 1 Sr at 2.45 Å"}, "shortest_distances_of_other_pairs_Å": {"Na–Na": 3.76, "Na–Sr": 3.81, "Na–Ca": 3.81, "Sr–Ca": 3.89}, "lowest_mixture_of_other_formulas": [{"formula": "NaF", "space_group": "Fm-3m", "share_of_atoms": 0.333, "formation_energy_eV_per_atom": -2.951, "structure_is_from": "the Materials Project"}, {"formula": "CaF2", "space_group": "Fm-3m", "share_of_atoms": 0.25, "formation_energy_eV_per_atom": -4.245, "structure_is_from": "the Materials Project"}, {"formula": "SrF2", "space_group": "Fm-3m", "share_of_atoms": 0.25, "formation_energy_eV_per_atom": -4.24, "structure_is_from": "the Materials Project"}, {"formula": "F2", "space_group": "C2/c", "share_of_atoms": 0.167, "formation_energy_eV_per_atom": -0.048, "structure_is_from": "the Materials Project"}], "energy_above_that_mixture_meV_per_atom": 83}, "notes_on_the_results": {"notes": ["Through its 8 F, each Na shares edges with 4 Na, 4 Sr and 4 Ca. Through its 8 F, Sr shares edges with 8 Na and 4 Ca. Through its 8 F, Ca shares edges with 8 Na and 4 Sr.", "The magnetic order is undecided, since the lowest states are too close to rank with confidence.", "The crystal's carriers and moments are those of holes in its anions' p bands. A functional without exact exchange spreads such holes too far, and so can a hybrid on the same symmetric structure. A real crystal would probably trap them, on single anions or in bonds between two, and not be a magnetic metal."]}, "run_times": {"relaxation_and_ground_state": ["The learned potential PET-MAD, first guess at the structure, which DFT may not use (12 atoms): 13 s on 4 vCPUs (AMD EPYC).", "r²SCAN single point, 16 runs (12 atoms): from 14 s (120 k-points, light settings) to 53 s (120 k-points, spin-polarised, light settings) on 4 vCPUs (Intel Xeon), summing to 8.3 min.", "r²SCAN single point, 44 runs (spin-polarised): from 8 s (24 atoms, 60 k-points, light settings) to 1.7 min (12 atoms, 588 k-points) on 16 vCPUs (Intel Xeon), summing to 14 min.", "r²SCAN relaxation (12 atoms, 240 k-points, spin-polarised, 6 steps): 24 s on 16 vCPUs (Intel Xeon).", "r²SCAN single point with band energies (12 atoms, 588 k-points, bands at 348 k-points, spin-polarised): 1.8 min on 16 vCPUs (Intel Xeon).", "Together these used 5.0 vCPU-hours."]}}